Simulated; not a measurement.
{"formula": "Cu2CdGeTeSe3", "space_group": "Cm", "property": "refractive index and optical absorption", "method": {"name": "r²SCAN+rVV10 by independent particles, moved to HSE06's gap, without excitons, local fields, phonons or spin–orbit coupling", "program": "dft"}, "notes": ["The remaining notes are on the crystal's structure and ground state.", "The ground state's two gaps alone don't show whether spin–orbit coupling has inverted the bands.", "r²SCAN+rVV10 puts Cu's and Ag's filled d levels too high, so such a compound's gap is typically 0.6 to 1.1 eV too narrow, and can close."], "caution": "Some of these results are doubtful; see the notes after them.", "structure": {"cell": {"a": 8.29, "b": 8.259, "c": 6.937, "beta": 125.91}, "sites": [["Cu", "4b", 0, 0.2365, 0], ["Cd", "2a", 0.4921, 0, 0.4749], ["Ge", "2a", 0.978, 0, 0.4824], ["Te", "2a", 0.3632, 0, 0.7678], ["Se", "2a", 0.8868, 0, 0.7536], ["Se", "4b", 0.3545, 0.2704, 0.2157]], "relaxed_in": "r²SCAN+rVV10", "starting_structure": "a calculated one from the Open Quantum Materials Database"}, "values": {"refractive_index_at_589_nm": null, "onset_of_direct_absorption_at_1_per_μm_eV": null}, "ground_state": {"method": "r²SCAN+rVV10", "program": "dft", "energy_above_hull_meV_per_atom": 17, "magnetic_order": "none"}, "notes_on_the_results": {"notes": ["The unshifted direct gap is under 0.15 eV. The dipoles grow as one over that gap, and a shift doesn't shrink them, so the absorption near the edge can be far too high. So none of the figures in these notes is given as a value.", "Optical spectrum by independent particles, in the DFT code with r²SCAN+rVV10, without excitons, local fields, phonons or spin–orbit coupling. Every transition is moved up by 0.66 eV, which makes the least direct gap 0.80 eV, as in HSE06. That is also its band gap.", "The transition across r²SCAN+rVV10's least direct gap, at Γ, is allowed: its Kane energy 2|p|²/m is 1.48 eV, as a mean over polarisations. Another strong one lies only 0.08 eV higher, and isn't counted.", "Averaged over polarisations, absorption reaches 1 per μm (10⁴ cm⁻¹) at 0.83 eV, which is 0.03 eV above the band gap of 0.80 eV, and 10 per μm at 1.75 eV. At 589 nm (2.10 eV) it is 23 per μm.", "Some polarisation reaches 1 per μm at 0.80 eV, and at 0.93 eV all of them do, a spread of 0.12 eV. The first polarisation lies along b and the last at 15° from a, 90° apart.", "Up to 8 eV, the mean ε₂ has peaks of 8.7 at 2.2 eV, 10 at 4.7 eV and 9.1 at 5.9 eV.", "With the ions held, the mean permittivity is 10.42 in the static limit, for a long-wave index of 3.23 and a birefringence of 0.190. At 589 nm the mean refractive index is 3.63 (3.10 along b, 3.74 at 4° from a and 3.99 nearly perpendicular to the ab plane), with a birefringence of 0.893. That photon's energy lies above the direct gap, so the index there is the real part of a complex one, and can change fast with the wavelength. The mean index doesn't rise from 656 nm to 486, where it is 3.61 and 2.78, so it has no Abbe number.", "Sunlight (AM1.5G) offers 54.6 mA/cm² above the band gap of 0.80 eV, of which a film 500 nm thick on a mirror, with no reflection at its front, absorbs 52.9. With only the radiative loss of a perfect absorber with that gap, the film's efficiency would be 25.1%.", "The shift exceeds the gap that it corrects, so the strength of the absorption near the edge is uncertain. If p, d or f levels of Te form a band edge, spin–orbit coupling mixes them, which can shrink the spread between polarisations."], "on_the_method": {"known_error": "Our tests don't cover a spectrum that fails its checks."}}, "run_times": {"this_property": ["HSE06 single point with band energies, 2 runs (8 atoms, 75 k-points): 33 s (bands at 5 k-points) and 47 s (bands at 3 k-points) on 16 vCPUs (AMD EPYC).", "HSE06 single point (8 atoms, 75 k-points): 76 s on 16 vCPUs (AMD EPYC).", "r²SCAN+rVV10 single point with independent-particle optics, 2 runs (8 atoms, 180 k-points): 36 s (1 k-point for the optics, 11 empty bands) and 11 min (36 empty bands) on 4 vCPUs (AMD EPYC).", "Together these used 88 vCPU-minutes."]}}